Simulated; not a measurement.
{"formula": "ErCo12B6", "space_group": "R-3m", "property": "plasma frequency and Fermi velocity", "method": {"name": "r²SCAN", "program": "Our DFT code and BoltzTraP2 26.3.1", "known_error": "In our tests on 28 metals, its plasma frequencies missed the measured ones by 13% in the median and were mostly too high, most of all in the magnets Fe and FeSn, at 1.7 and 2.6 times the measured."}, "notes": ["BoltzTraP2 interpolated the bands from 358 irreducible k-points. The sums over the Fermi surface are at 300 K, without spin–orbit coupling. The plasma frequency is Drude's, unscreened. All electrons are taken to have one mean free path λ, which isn't calculated. Correlations that make electrons heavier are left out.", "These are the figures of the magnetic order that is given, and can change much with that order.", "The remaining notes are on the crystal's structure and ground state.", "Er is calculated as trivalent, with its 4f electrons held in the core, so their moment and levels are left out. Its PAW file is pslibrary's, regenerated with an added f projector that was set by agreement with VASP.", "r²SCAN puts the magnetic metals Cr, Fe and Co too low in energy beside many of their compounds, so one that has been made can seem unstable, most of all where that element is among its competing phases.", "r²SCAN can give a metal moments that are too large, or that the real one lacks, and can choose the wrong order."], "structure": {"cell": {"a": 9.327, "c": 7.341}, "sites": [["Er", "3a", 0, 0, 0], ["Co", "18g", 0.3677, 0, 0.5], ["Co", "18h", 0.0904, 0.9096, 0.3661], ["B", "18h", 0.1497, 0.8503, 0.6189]], "relaxed_in": "r²SCAN", "starting_structure": "a calculated one from the Materials Project"}, "values": {"plasma_frequency_eV": 2.77, "rms_fermi_velocity_1e5_m_per_s": 2.18, "resistivity_times_mean_free_path_1e-16_ohm_m2": 16.8, "lowest_plasma_frequency_eV": 2.45, "highest_plasma_frequency_eV": 2.92, "resistivity_times_mean_free_path_along_best_axis_1e-16_ohm_m2": 16.6, "resistivity_times_mean_free_path_along_worst_axis_1e-16_ohm_m2": 17.2, "spin_polarisation_of_current_percent": 53}, "ground_state": {"method": "r²SCAN", "program": "our DFT code", "energy_above_hull_meV_per_atom": 29, "magnetic_order_without_4f_moments": "ferromagnetic"}, "notes_on_the_results": {"notes": ["The plasma frequency is 2.92 eV in the ab plane and 2.45 along c, with a root mean square of 2.77.", "The resistivity times λ is 16.6 × 10⁻¹⁶ Ω m² in the ab plane and 17.2 along c, with a harmonic mean of 16.8.", "The mean plasma frequency is 2.43 eV for the majority spin and 1.34 eV for the minority spin, which add in squares. In these sums the two spins have 0.21 and 0.39 states per eV and atom, with root-mean-square velocities of 3.25 and 1.30 × 10⁵ m/s. With one relaxation time, the current's spin polarisation is 53%, in favour of the majority spin."]}, "run_times": {"this_property": ["Our DFT code, r²SCAN single point with band energies, 6 runs (19 atoms, 1,024 k-points, spin-polarised): from 53 s (bands at 55 k-points) to 74 s (bands at 320 k-points) on 16 vCPUs (AMD EPYC), summing to 6.3 min.", "BoltzTraP2, band interpolation and Boltzmann transport, 3 runs (19 atoms): from 7 s (22 bands, 55 irreducible k-points) to 7 s (23 bands, 358 irreducible k-points) on 4 vCPUs (AMD EPYC), summing to 21 s.", "Together these used 1.7 vCPU-hours."]}}